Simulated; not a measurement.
{"formula": "NbMnFeGe", "space_group": "F-43m", "property": "magnetic ordering temperature, exchange couplings and magnons", "method": {"name": "r²SCAN linear response, with a classical Monte Carlo", "program": "The DFT code and UppASD 6.0.2"}, "notes": ["The spins are turned slightly, with all the electrons free to relax, and the energy is mapped on E = −Σ J e·e over pairs of unit vectors, so a positive J favours parallel spins.", "The model leaves out anisotropy, which can hold a collinear order against a small gain.", "The Curie–Weiss temperature is much rougher than an ordering temperature, and can have the wrong sign where couplings compete.", "A coupling's neighbours are the number of such pairs that an atom of its first site has, on average.", "The remaining notes are on the crystal's structure and ground state.", "r²SCAN puts the magnetic metals Cr, Fe and Co too low in energy beside many of their compounds, so one that has been made can seem unstable, most of all where that element is among its competing phases.", "r²SCAN can give a metal moments that are too large, or that the real one lacks, and can choose the wrong order."], "caution": "Some of these results are doubtful; see the notes after them.", "values": {"neel_temperature_K": null, "mean_field_temperature_K": null, "curie_weiss_temperature_K": -146, "model_keeps_the_order": false, "magnon_bandwidth_meV": null, "mean_spins_with_what_they_induce_μB": {"Mn": 1.87, "Fe": 1.63}, "chief_couplings": [{"pair": "Mn–Fe", "distance_Å": 3.01, "neighbours": 4, "spins": "parallel", "J_meV": 46.2}, {"pair": "Mn–Fe", "distance_Å": 3.01, "neighbours": 2, "spins": "opposed", "J_meV": 20.4}, {"pair": "Mn–Fe", "distance_Å": 5.22, "neighbours": 4, "spins": "opposed", "J_meV": 7.4}, {"pair": "Mn–Fe", "distance_Å": 5.22, "neighbours": 4, "spins": "opposed", "J_meV": -0.1}, {"pair": "Mn–Fe", "distance_Å": 6.73, "neighbours": 16, "spins": "half opposed", "J_meV": 1.7}, {"pair": "Mn–Fe", "distance_Å": 6.73, "neighbours": 8, "spins": "parallel", "J_meV": 0.8}, {"pair": "Mn–Fe", "distance_Å": 9.03, "neighbours": 4, "spins": "opposed", "J_meV": -5.4}, {"pair": "Mn–Fe", "distance_Å": 9.03, "neighbours": 8, "spins": "parallel", "J_meV": -2.2}, {"pair": "Mn–Fe", "distance_Å": 9.03, "neighbours": 18, "spins": "33% opposed", "J_meV": -0.1}, {"pair": "Mn–Mn", "distance_Å": 4.26, "neighbours": 8, "spins": "opposed", "J_meV": -26.2}, {"pair": "Mn–Mn", "distance_Å": 4.26, "neighbours": 4, "spins": "parallel", "J_meV": -13.8}, {"pair": "Mn–Mn", "distance_Å": 8.52, "neighbours": 4, "spins": "parallel", "J_meV": -3.6}, {"pair": "Mn–Mn", "distance_Å": 8.52, "neighbours": 8, "spins": "parallel", "J_meV": 1.1}, {"pair": "Fe–Fe", "distance_Å": 4.26, "neighbours": 12, "spins": "67% opposed", "J_meV": -22.4}]}, "structure": {"cell": {"a": 6.023}, "sites": [["Nb", "4a", 0, 0, 0], ["Mn", "4c", 0.25, 0.25, 0.25], ["Fe", "4d", 0.75, 0.75, 0.75], ["Ge", "4b", 0.5, 0.5, 0.5]], "relaxed_in": "r²SCAN", "starting_structure": "a calculated one from the Open Quantum Materials Database"}, "ground_state": {"method": "r²SCAN", "program": "dft", "energy_above_hull_meV_per_atom": 267, "magnetic_order": "antiferromagnetic"}, "notes_on_the_results": {"notes": ["With all its spins parallel, the crystal lies 34 meV per spin above this order in r²SCAN, which is far less than in the model. So its spins don't follow the model, and none of these values can be relied on.", "In this calculation it is a metal.", "All of one atom's couplings add up to: Mn +288, Fe +218 meV. In such a sum each counts as positive where it favours this order. The model fades them out between 12 and 24 Å, and each sum is of the faded ones, though the chief couplings are given whole. Pairs that the crystal's symmetry relates have different couplings in this order, which no Heisenberg model on a rigid lattice would give. One cause may be that the order strains the cell, so that the pairs' lengths differ from those listed by up to 0.13 Å. The couplings are therefore averaged for all but the magnons, and then add up to: Mn +128, Fe +125 meV. In the model, parallel spins lie 83 meV per spin above this order, with the structure held.", "Cooled in UppASD, the model ends in a spiral or canted state, 9.2 meV per spin below this order. That gain is 12.7% of the cooled state's energy. In that state the Fe–Fe pairs at 4.26 Å that are opposed in this order have a mean cosine of −0.62, and the Mn–Mn pairs at 4.26 Å that are opposed in this order have a mean cosine of −0.62.", "In a classical Monte Carlo (UppASD) the cooled state orders at 298 K, against 559 K in mean field. Since that state isn't the collinear order that was calculated, neither of its temperatures is given as a value. Couplings from small turns may not hold so far from the calculated order, so they suggest only that turning some spins would lower it.", "The response is on a k-mesh of 864 points, with a smearing of 0.1 eV.", "A metal's distant couplings converge slowly. In our test on 142 metals of up to 16 atoms, by the force theorem, a k-mesh 1.5 times as fine, with the couplings faded out by 36 Å, changed the mean-field temperature by a median 1%. It changed those stiffnesses and magnon speeds that we would give as values by a median 3%, and one in ten by over 14%, and it reversed the order's stability against small turns in 9 of the metals.", "The remaining notes are on the crystal's structure and ground state.", "In its magnetic order, a distortion strains the crystal by up to 1.4%, which is averaged out in the structure that is given."]}, "run_times": {"this_property": ["r²SCAN single point (8 atoms, 150 k-points, spin-polarised, light settings): 20 s on 4 vCPUs (Intel Xeon).", "r²SCAN single point with exchange couplings (8 atoms, 864 k-points, spin-polarised): 20 min on 8 vCPUs (Intel Xeon).", "UppASD, classical Heisenberg Monte Carlo temperature scan with the model's ground state and spin waves (4 spins and 4,224 couplings per cell, supercells of some thousands of spins): 10 min on 4 vCPUs (Intel Xeon).", "Together these used 3.3 vCPU-hours."]}}